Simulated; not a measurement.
{"formula": "Ni(SO4)2", "space_group": "C2/m", "property": "effective masses", "method": {"name": "r²SCAN+U+rVV10 without spin–orbit coupling or phonons, as the bare bands' conductivity masses, averaged over each edge's carriers at 300 K", "program": "The DFT code and BoltzTraP2 26.3.1"}, "notes": ["A carrier's mass is the harmonic mean over directions.", "The distance to the next band is the least at one k-point, among the states within 0.1 eV of the edge.", "A density-of-states mass is that of one band with both spins which would hold as many carriers.", "The moments are held in their order, which a real crystal may have lost at 300 K. Another order, even of nearly the same energy, can halve or double a heavy mass.", "These masses can depend strongly on the U, and with the same U two codes differed by a quarter in one of our tests. Real carriers in such a crystal may hop as small polarons, which are left out.", "Coordinates of k are in the reciprocal axes of the conventional cell.", "The remaining notes are on the crystal's structure and ground state.", "In our tests on oxides, the gap in r²SCAN with a U missed measured ones by 0.5 eV on average, and was about as often too wide as too narrow.", "r²SCAN+U+rVV10 can choose the wrong magnetic order, or give one to a crystal that really has none."], "caution": "Some of these results are doubtful; see the notes after them.", "structure": {"cell": {"a": 9.042, "b": 6.762, "c": 4.443, "beta": 98.87}, "sites": [["Ni", "2a", 0, 0, 0], ["S", "4i", 0.195, 0, 0.6549], ["O", "4i", 0.1707, 0, 0.3143], ["O", "4i", 0.353, 0, 0.7486], ["O", "8j", 0.1108, 0.1691, 0.7772]], "relaxed_in": "r²SCAN+U+rVV10 (U = 2.4 eV on Ni)", "starting_structure": "a calculated one from the Alexandria database"}, "values": {"electron_mass_mₑ": 10, "electron_masses_by_direction_mₑ": {"at 23° from [101]": 5.0, "at 15° from [10−1]": 18, "along b": 28}, "electron_density_of_states_mass_mₑ": 6.1, "effective_density_of_conduction_states_at_300_K_per_cm3": 3.7e+20, "conduction_bottom_at": "zone-boundary point k = (1, 0, −0.5)", "distance_to_the_next_conduction_band_of_its_spin_eV": 0.57, "distance_to_the_conduction_bottom_of_the_other_spin_eV": 1.51, "hole_mass_mₑ": 8.4, "hole_masses_by_direction_mₑ": {"at 2° from c": 3.9, "at 2° from the normal to the bc plane": 16, "along b": 27}, "hole_density_of_states_mass_mₑ": 8.9, "effective_density_of_valence_states_at_300_K_per_cm3": 6.7e+20, "valence_top_at": "zone-boundary point k = (0, 0, 0.5)", "distance_to_the_next_valence_band_of_its_spin_eV": 0.08, "distance_to_the_valence_top_of_the_other_spin_eV": 0.25}, "ground_state": {"method": "r²SCAN+U+rVV10", "program": "dft", "energy_above_hull_meV_per_atom": 189, "magnetic_order": "ferrimagnetic", "kind_of_order_is_decided_in_this_method": false}, "notes_on_the_results": {"notes": ["The gap of these bands, 0.61 eV, is well under HSE06's, 1.83, but HSE06 can overstate the gaps of such compounds, so either may be the nearer.", "The remaining notes are on the crystal's structure and ground state.", "The crystal's relaxation moved far from the starting structure.", "The magnetic order is undecided, since the lowest states are too close to rank with confidence."], "on_the_method": {"known_error": "We have no test on magnets or on bands as narrow as its electrons' and holes', whose masses depend strongly on the functional and the U, and whose real carriers often hop as small polarons."}}, "run_times": {"this_property": ["r²SCAN+U+rVV10 single point with band energies, 5 runs (11 atoms, 288 k-points, spin-polarised): from 16 s (bands at 60 k-points) to 41 s (bands at 320 k-points) on 16 vCPUs (AMD EPYC), summing to 2.0 min.", "BoltzTraP2, band interpolation and Boltzmann transport (11 atoms, 7 bands, 440 irreducible k-points): 7 s on 4 vCPUs (AMD EPYC).", "Together these used 33 vCPU-minutes."]}}